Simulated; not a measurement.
{"material": "amorphous Si₀.₇Ba₀.₃O₁.₀₃N₀.₄₄ on monolayer MoSe₂", "family": "amorphous insulators on monolayer channels", "design": {"channel": "MoSe2", "host": "Si", "guest": "Ba", "share": 0.3, "nitrogen": 0.3}, "what": "one periodic stack of amorphous Si₀.₇Ba₀.₃O₁.₀₃N₀.₄₄ and monolayer MoSe₂, with two interfaces", "formula": "Ba16Mo12H8N24O58Se24Si37", "method": "A stack is periodic, with one perfect trigonal prismatic sheet of 12 formula units between the two faces of a film of the insulator. The film was melted and quenched alone by the learned potential PET-MAD, with every mass set to 25 u, and four hydrogens on each face, which extra anions balance (two H₂O in an oxide). Restraints kept it within 21 Å, the anions apart, and each hydrogen on an anion near its face. That potential, with D3's dispersion, laid the sheet on the film and set the stack's height. Then r²SCAN+rVV10 relaxed its atoms for up to about eight steps at Γ, and r²SCAN at one other k-point lined up the sheet and the film's middle by the potentials at their atoms. The insulator's edges are medians over 6 cells of the glass alone, which PET-MAD quenched and r²SCAN relaxed. They are from PBE0 with 1/ε∞ of exact exchange, in one snapshot of PET-MAD's zero-point and 300 K vibrations. The sheet is cut from the 2H crystal, as r²SCAN+rVV10 relaxes that. Its edges are the free sheet's in HSE06, each moved as spin–orbit coupling moves r²SCAN's. The code is our DFT code, but for the crystal, the spin–orbit shifts and the glass's ε∞, which are VASP's. VASP is version 6.6.1, in our patched build r9 for the channel, and its unpatched build for the permittivity. Stacks and cells of the glass are tested by their structures, with limits of our own, and those that fail are left out of the means. A stack fails if its film flew apart in the melt, if its film is polarised, if it holds a molecule of N₂, or if it partly crystallised. A cell of the glass fails for either of the last two reasons, and also counts as partly crystallised if neighbouring cations' bond-order vectors q₆ overlap by over 0.5 on average. One with a bond between two anions is also run in r²SCAN on 2×2×2 k-points, and fails unless it has a gap of at least 0.5 eV there. Any that fail several tests are counted under only one. The method's own check against measurements was made without these tests. A film counts as polarised if its ions' formal charges, such as −2 for O, add up to a dipole of over 15 e Å, or if its potential varies by over 1 eV with depth. That potential is r²SCAN's at the atoms, less the bulk glass's, averaged over each of six layers 3 Å deep, and without the part that the two surfaces share in the median of this design's films.", "check_against_measurements": {"summary": "This method failed its check, against 20 barriers for holes by photoemission on MoS₂ and WS₂ of one or more layers. A change of insulator was 1.31 eV off (root mean square), where 0.5 was allowed and predicting no change gives 1.28. The values were 1.0 eV off, and the worst, one each of TiO₂ and ZnO, 2.5 eV. Three changes of channel on silica were 0.95 eV off, against 0.57. Six conduction edges by internal photoemission were from 0.4 eV too low to 1.4 eV too high. These figures are from before hydrogen was tethered to the anions in the melt. The channel's gap, which the barrier for electrons subtracts, is unchecked, as are the density, the permittivity and the bonds.", "properties": {}}, "caveats": ["A stack has a gap if r²SCAN gives it over 0.3 eV at its one k-point. The others are averaged in, and the mean is unsound if they are the majority.", "By our own rule, a cell is partly crystallised if its cations' strongest Bragg peak is over half a perfect crystal's. Glassy ones have 0.15 to 0.4 of it, and some lie between.", "The hybrid's gaps of these glasses can miss those of real films by about 2 eV either way. Silica's is 9.9 eV against a measured 8.9 (Afanas'ev and Stesmans, 2000).", "The quick quench leaves defects in some films, such as molecules of water, or silicon with under four anions."], "caution": "Some of these results are doubtful; see the notes after them.", "this_stack": {"electron_barrier_ev": 3.112, "hole_barrier_ev": 0.603, "r2scan_gap_at_one_k_point_ev": 0.535}, "mean_of_all_stacks": {"electron_barrier_ev": 2.597, "hole_barrier_ev": 1.118, "percent_with_a_gap": 100.0}, "stacks_in_the_mean": "4 of 16", "partly_crystallised": false, "strongest_bragg_peak_of_the_cations": 0.133, "closest_pair_across_without_hydrogen": {"atoms": "Se–O", "angstrom": 3.0}, "hydrogens_on_no_anion": 0, "oxygens_with_two_or_more_hydrogens": 0, "silicons_with_under_four_anions": 1, "quench_ps": 13.8, "structure_from_learned_potential": {"lattice_angstrom": [[11.46, 0.0, 0.0], [-5.73, 9.924, 0.0], [0.0, 0.0, 27.59]], "sites_fractional": [["Mo", 0.1721, 0.705, 0.0495], ["Se", 0.8398, 0.3749, 0.9897], ["Se", 0.8403, 0.3732, 0.11], ["Mo", 0.3392, 0.04, 0.0489], ["Se", 0.0059, 0.7051, 0.9896], ["Se", 0.007, 0.7067, 0.1096], ["Mo", 0.1728, 0.2047, 0.049], ["Se", 0.8385, 0.8715, 0.9896], ["Se", 0.8397, 0.8711, 0.1099], ["Mo", 0.3393, 0.5385, 0.0492], ["Se", 0.0033, 0.2037, 0.9905], ["Se", 0.0067, 0.2061, 0.1089], ["Mo", 0.5051, 0.8709, 0.0502], ["Se", 0.1724, 0.5387, 0.9892], ["Se", 0.1728, 0.5386, 0.1093], ["Mo", 0.5064, 0.3733, 0.049], ["Se", 0.172, 0.0385, 0.9887], ["Se", 0.1724, 0.0387, 0.1088], ["Mo", 0.673, 0.7057, 0.0497], ["Se", 0.339, 0.3721, 0.989], ["Se", 0.3387, 0.3713, 0.1091], ["Mo", 0.8388, 0.0367, 0.0504], ["Se", 0.5065, 0.706, 0.9896], ["Se", 0.5051, 0.704, 0.1099], ["Mo", 0.674, 0.2083, 0.0495], ["Se", 0.3393, 0.872, 0.9899], ["Se", 0.3384, 0.873, 0.1094], ["Mo", 0.8402, 0.54, 0.05], ["Se", 0.507, 0.2072, 0.9892], ["Se", 0.5071, 0.2072, 0.1081], ["Mo", 0.0057, 0.8721, 0.0492], ["Se", 0.6742, 0.54, 0.9896], ["Se", 0.6722, 0.5387, 0.1098], ["Mo", 0.0058, 0.3732, 0.0494], ["Se", 0.6721, 0.0396, 0.9922], ["Se", 0.6722, 0.0394, 0.1099], ["O", 0.8011, 0.6185, 0.2588], ["N", 0.4527, 0.622, 0.8118], ["Si", 0.5259, 0.2634, 0.3401], ["Si", 0.6444, 0.0207, 0.7715], ["Si", 0.3286, 0.9215, 0.7585], ["O", 0.278, 0.9943, 0.4582], ["Si", 0.6408, 0.5423, 0.7325], ["Ba", 0.1528, 0.1781, 0.7312], ["O", 0.494, 0.6469, 0.5094], ["N", 0.691, 0.9558, 0.8848], ["Si", 0.8978, 0.7598, 0.4462], ["O", 0.8275, 0.1805, 0.5083], ["O", 0.0076, 0.2822, 0.6952], ["Si", 0.7576, 0.7724, 0.3841], ["Ba", 0.0747, 0.6011, 0.4988], ["N", 0.6882, 0.9112, 0.5225], ["Si", 0.368, 0.3561, 0.4016], ["O", 0.8076, 0.2375, 0.8911], ["O", 0.2765, 0.7062, 0.6566], ["O", 0.6796, 0.2606, 0.4494], ["O", 0.909, 0.8809, 0.4069], ["N", 0.5787, 0.4675, 0.6721], ["N", 0.5502, 0.4408, 0.78], ["N", 0.645, 0.6951, 0.732], ["O", 0.8147, 0.0724, 0.2919], ["N", 0.4007, 0.1989, 0.5263], ["Si", 0.7352, 0.2573, 0.5029], ["O", 0.9949, 0.1425, 0.2255], ["Si", 0.4037, 0.1304, 0.6732], ["Si", 0.2935, 0.6835, 0.5977], ["N", 0.7512, 0.1011, 0.7282], ["N", 0.732, 0.7487, 0.8348], ["O", 0.2828, 0.3427, 0.8128], ["O", 0.2276, 0.7844, 0.5741], ["O", 0.381, 0.5913, 0.2869], ["O", 0.8219, 0.4089, 0.5223], ["O", 0.1878, 0.9721, 0.3678], ["Si", 0.1925, 0.4899, 0.3999], ["Si", 0.3818, 0.5278, 0.4757], ["O", 0.1479, 0.9862, 0.5823], ["O", 0.3757, 0.1138, 0.1996], ["O", 0.145, 0.8396, 0.6525], ["Si", 0.8709, 0.5018, 0.7023], ["O", 0.4928, 0.4393, 0.8713], ["Ba", 0.9232, 0.5466, 0.3563], ["Si", 0.4411, 0.4649, 0.8153], ["N", 0.6078, 0.1323, 0.5397], ["Si", 0.86, 0.7612, 0.2823], ["O", 0.4484, 0.3538, 0.3513], ["Si", 0.0947, 0.0837, 0.5596], ["O", 0.2808, 0.5727, 0.4482], ["Si", 0.3483, 0.1672, 0.2508], ["O", 0.9315, 0.9902, 0.5668], ["Si", 0.6091, 0.7181, 0.7879], ["N", 0.4589, 0.7713, 0.588], ["Ba", 0.8531, 0.4179, 0.8277], ["O", 0.233, 0.0315, 0.2774], ["O", 0.7951, 0.4368, 0.6494], ["N", 0.2059, 0.7653, 0.7428], ["N", 0.8657, 0.784, 0.5021], ["O", 0.66, 0.8303, 0.3963], ["O", 0.8651, 0.884, 0.2498], ["N", 0.2949, 0.1991, 0.4261], ["Ba", 0.0607, 0.2607, 0.8681], ["N", 0.3458, 0.0508, 0.7249], ["Si", 0.1148, 0.9798, 0.3189], ["O", 0.4832, 0.9258, 0.758], ["Si", 0.778, 0.9149, 0.8438], ["Si", 0.8945, 0.2486, 0.7359], ["O", 0.2188, 0.5887, 0.3538], ["O", 0.1332, 0.0995, 0.5025], ["Ba", 0.9476, 0.1356, 0.4197], ["Ba", 0.4458, 0.1907, 0.8299], ["O", 0.9348, 0.0137, 0.8388], ["Ba", 0.5454, 0.5154, 0.2618], ["O", 0.7566, 0.0773, 0.602], ["Si", 0.9284, 0.0366, 0.2724], ["Ba", 0.9964, 0.8169, 0.7917], ["Si", 0.7116, 0.0599, 0.5463], ["N", 0.3917, 0.0479, 0.6156], ["N", 0.8112, 0.5846, 0.732], ["O", 0.2535, 0.7272, 0.2762], ["O", 0.138, 0.2369, 0.5812], ["Si", 0.5647, 0.7637, 0.5506], ["Si", 0.2303, 0.9147, 0.6032], ["N", 0.4634, 0.1256, 0.379], ["Si", 0.1638, 0.7302, 0.6854], ["Si", 0.2535, 0.4046, 0.5707], ["O", 0.0087, 0.8175, 0.307], ["Si", 0.6724, 0.0997, 0.8786], ["O", 0.3452, 0.2334, 0.6615], ["O", 0.526, 0.0637, 0.8968], ["O", 0.5703, 0.2232, 0.6772], ["Si", 0.8089, 0.861, 0.5369], ["N", 0.6889, 0.3226, 0.3541], ["N", 0.4618, 0.4798, 0.4388], ["Si", 0.3448, 0.6937, 0.3147], ["O", 0.6722, 0.8981, 0.7949], ["N", 0.2001, 0.5185, 0.5802], ["Si", 0.4872, 0.1645, 0.5658], ["O", 0.582, 0.3178, 0.5924], ["O", 0.3246, 0.4358, 0.6954], ["O", 0.75, 0.6491, 0.4164], ["Ba", 0.8456, 0.8059, 0.6664], ["O", 0.6911, 0.7411, 0.5741], ["O", 0.284, 0.4052, 0.5131], ["Ba", 0.5606, 0.9514, 0.6595], ["O", 0.0354, 0.4157, 0.4124], ["Si", 0.286, 0.1324, 0.4839], ["Ba", 0.6324, 0.4916, 0.51], ["O", 0.8581, 0.3754, 0.7338], ["O", 0.9929, 0.6982, 0.4359], ["O", 0.3165, 0.2861, 0.242], ["O", 0.9955, 0.9402, 0.727], ["Si", 0.6357, 0.1897, 0.3946], ["O", 0.6558, 0.1149, 0.8179], ["O", 0.1057, 0.5471, 0.8592], ["O", 0.3868, 0.4336, 0.6022], ["Ba", 0.9424, 0.3229, 0.6124], ["Si", 0.5925, 0.9159, 0.374], ["O", 0.4901, 0.233, 0.2821], ["O", 0.7522, 0.7414, 0.3269], ["N", 0.683, 0.0718, 0.3926], ["N", 0.0374, 0.0718, 0.318], ["O", 0.9716, 0.2872, 0.7887], ["Si", 0.4088, 0.4019, 0.6589], ["Si", 0.3097, 0.0648, 0.4041], ["N", 0.461, 0.8311, 0.3417], ["O", 0.2367, 0.3776, 0.3827], ["Ba", 0.2221, 0.5238, 0.7514], ["O", 0.303, 0.9389, 0.8157], ["Ba", 0.1675, 0.3533, 0.2857], ["Ba", 0.3791, 0.794, 0.8657], ["O", 0.0259, 0.5831, 0.6817], ["Si", 0.6319, 0.3655, 0.6476], ["H", 0.3771, 0.0308, 0.2008], ["H", 0.7488, 0.0712, 0.2701], ["H", 0.2552, 0.8106, 0.2823], ["H", 0.0517, 0.1265, 0.2039], ["H", 0.7112, 0.9447, 0.9198], ["H", 0.0986, 0.5539, 0.8939], ["H", 0.6916, 0.6806, 0.8621], ["H", 0.4479, 0.4469, 0.8997]]}, "structure_after_r2scan": {"lattice_angstrom": [[11.46, 0.0, 0.0], [-5.73, 9.924, 0.0], [0.0, 0.0, 27.59]], "sites_fractional": [["Mo", 0.1811, 0.758, 0.0511], ["Se", 0.8483, 0.4259, 0.991], ["Se", 0.8483, 0.4254, 0.1119], ["Mo", 0.3495, 0.0922, 0.0509], ["Se", 0.0146, 0.7583, 0.9911], ["Se", 0.0155, 0.7583, 0.112], ["Mo", 0.182, 0.2579, 0.0516], ["Se", 0.8494, 0.925, 0.9921], ["Se", 0.8488, 0.9237, 0.1123], ["Mo", 0.3478, 0.5911, 0.0512], ["Se", 0.0134, 0.257, 0.9922], ["Se", 0.016, 0.2592, 0.1119], ["Mo", 0.5147, 0.9244, 0.0514], ["Se", 0.1812, 0.5915, 0.9909], ["Se", 0.1817, 0.5918, 0.1115], ["Mo", 0.5152, 0.4249, 0.0507], ["Se", 0.1819, 0.0916, 0.991], ["Se", 0.1835, 0.0919, 0.1118], ["Mo", 0.6816, 0.7578, 0.0516], ["Se", 0.3473, 0.4242, 0.9908], ["Se", 0.349, 0.4252, 0.1115], ["Mo", 0.848, 0.0908, 0.0526], ["Se", 0.5146, 0.7576, 0.9911], ["Se", 0.5143, 0.7574, 0.1116], ["Mo", 0.682, 0.2593, 0.0513], ["Se", 0.3485, 0.9243, 0.9907], ["Se", 0.3477, 0.9241, 0.1108], ["Mo", 0.8486, 0.592, 0.0517], ["Se", 0.5161, 0.2585, 0.9902], ["Se", 0.5153, 0.2596, 0.1111], ["Mo", 0.016, 0.925, 0.0517], ["Se", 0.6825, 0.5923, 0.9909], ["Se", 0.6809, 0.5907, 0.1118], ["Mo", 0.0144, 0.4254, 0.0514], ["Se", 0.6824, 0.0922, 0.9928], ["Se", 0.6803, 0.0916, 0.1123], ["O", 0.8052, 0.6062, 0.2524], ["N", 0.4516, 0.6111, 0.8111], ["Si", 0.5224, 0.2442, 0.34], ["Si", 0.6427, 0.0094, 0.7727], ["Si", 0.3258, 0.9122, 0.758], ["O", 0.2699, 0.9784, 0.4573], ["Si", 0.6421, 0.531, 0.7328], ["Ba", 0.1585, 0.1644, 0.7298], ["O", 0.4935, 0.638, 0.5068], ["N", 0.6927, 0.9565, 0.8874], ["Si", 0.8986, 0.7459, 0.4467], ["O", 0.8287, 0.1721, 0.5092], ["O", 0.0073, 0.2614, 0.6952], ["Si", 0.7626, 0.7561, 0.3822], ["Ba", 0.0756, 0.5824, 0.4988], ["N", 0.6881, 0.9018, 0.5214], ["Si", 0.365, 0.3413, 0.4008], ["O", 0.8091, 0.2401, 0.891], ["O", 0.2782, 0.6968, 0.6562], ["O", 0.6805, 0.2503, 0.449], ["O", 0.9134, 0.864, 0.4053], ["N", 0.5804, 0.4593, 0.6718], ["N", 0.5486, 0.4293, 0.78], ["N", 0.653, 0.687, 0.7345], ["O", 0.7769, 0.0099, 0.3014], ["N", 0.3968, 0.1853, 0.5256], ["Si", 0.7352, 0.2478, 0.5029], ["O", 0.9488, 0.1259, 0.2304], ["Si", 0.4067, 0.1211, 0.6718], ["Si", 0.2927, 0.6727, 0.597], ["N", 0.7474, 0.0851, 0.7283], ["N", 0.7285, 0.741, 0.839], ["O", 0.2789, 0.3321, 0.8111], ["O", 0.225, 0.7722, 0.5739], ["O", 0.3815, 0.5723, 0.2868], ["O", 0.8215, 0.4, 0.5219], ["O", 0.1859, 0.9627, 0.365], ["Si", 0.189, 0.4726, 0.3976], ["Si", 0.3805, 0.5159, 0.4741], ["O", 0.1459, 0.9749, 0.5829], ["O", 0.3882, 0.0911, 0.1998], ["O", 0.1443, 0.8283, 0.6524], ["Si", 0.8712, 0.4894, 0.7002], ["O", 0.4851, 0.4259, 0.8711], ["Ba", 0.9164, 0.5271, 0.3599], ["Si", 0.4377, 0.4534, 0.8141], ["N", 0.6076, 0.1227, 0.5393], ["Si", 0.8641, 0.7457, 0.2785], ["O", 0.4435, 0.3345, 0.3503], ["Si", 0.0936, 0.0725, 0.5595], ["O", 0.2763, 0.5559, 0.446], ["Si", 0.3541, 0.1544, 0.2477], ["O", 0.9302, 0.9791, 0.5671], ["Si", 0.6111, 0.7082, 0.7898], ["N", 0.4577, 0.7608, 0.5866], ["Ba", 0.8516, 0.4125, 0.822], ["O", 0.2316, 0.0252, 0.2743], ["O", 0.7963, 0.4312, 0.6469], ["N", 0.2067, 0.7543, 0.7428], ["N", 0.8652, 0.7738, 0.5019], ["O", 0.6676, 0.818, 0.392], ["O", 0.8607, 0.8675, 0.2479], ["N", 0.292, 0.1854, 0.4257], ["Ba", 0.0585, 0.255, 0.8655], ["N", 0.3479, 0.0418, 0.7237], ["Si", 0.1132, 0.9691, 0.3158], ["O", 0.4801, 0.9145, 0.7612], ["Si", 0.776, 0.9079, 0.8467], ["Si", 0.8922, 0.2317, 0.7347], ["O", 0.2159, 0.5729, 0.3519], ["O", 0.1288, 0.0861, 0.5022], ["Ba", 0.9352, 0.1128, 0.4221], ["Ba", 0.4464, 0.1819, 0.8287], ["O", 0.9331, 0.005, 0.8414], ["Ba", 0.5514, 0.4994, 0.2671], ["O", 0.7522, 0.0635, 0.6022], ["Si", 0.9071, 0.012, 0.2752], ["Ba", 0.989, 0.8027, 0.7908], ["Si", 0.7097, 0.0491, 0.5462], ["N", 0.3915, 0.0362, 0.615], ["N", 0.8106, 0.5677, 0.7328], ["O", 0.2572, 0.7083, 0.2726], ["O", 0.1387, 0.2264, 0.5808], ["Si", 0.5632, 0.7532, 0.5488], ["Si", 0.2295, 0.9034, 0.603], ["N", 0.4594, 0.1088, 0.3795], ["Si", 0.165, 0.72, 0.6851], ["Si", 0.2539, 0.3946, 0.5705], ["O", 0.014, 0.8067, 0.3022], ["Si", 0.6743, 0.1003, 0.8794], ["O", 0.3486, 0.2247, 0.6605], ["O", 0.5294, 0.0692, 0.8982], ["O", 0.5735, 0.2146, 0.6758], ["Si", 0.8078, 0.8511, 0.5364], ["N", 0.6852, 0.3029, 0.3537], ["N", 0.4597, 0.4669, 0.4371], ["Si", 0.3445, 0.6759, 0.3136], ["O", 0.6702, 0.8882, 0.7977], ["N", 0.1985, 0.5066, 0.5806], ["Si", 0.4853, 0.153, 0.5649], ["O", 0.5798, 0.3075, 0.5913], ["O", 0.3249, 0.4245, 0.6947], ["O", 0.7506, 0.6339, 0.4165], ["Ba", 0.843, 0.7942, 0.6642], ["O", 0.6885, 0.7298, 0.5729], ["O", 0.2847, 0.3962, 0.5127], ["Ba", 0.557, 0.9356, 0.6598], ["O", 0.0317, 0.3969, 0.4103], ["Si", 0.2811, 0.1177, 0.4833], ["Ba", 0.6295, 0.4803, 0.5096], ["O", 0.8574, 0.3589, 0.7292], ["O", 0.9916, 0.6814, 0.4373], ["O", 0.328, 0.2751, 0.2345], ["O", 0.9935, 0.9265, 0.7261], ["Si", 0.6312, 0.1723, 0.3956], ["O", 0.6568, 0.1072, 0.8185], ["O", 0.1098, 0.539, 0.8556], ["O", 0.3885, 0.4247, 0.6014], ["Ba", 0.9413, 0.3099, 0.6128], ["Si", 0.5928, 0.8999, 0.3727], ["O", 0.4902, 0.2177, 0.2817], ["O", 0.7598, 0.7176, 0.3256], ["N", 0.6757, 0.0527, 0.3953], ["N", 0.0298, 0.056, 0.3158], ["O", 0.9657, 0.2761, 0.788], ["Si", 0.4106, 0.3929, 0.658], ["Si", 0.3043, 0.0496, 0.4034], ["N", 0.4606, 0.8146, 0.3404], ["O", 0.2351, 0.3622, 0.3801], ["Ba", 0.2161, 0.5076, 0.7492], ["O", 0.2965, 0.9314, 0.8149], ["Ba", 0.1739, 0.3321, 0.2825], ["Ba", 0.3779, 0.7831, 0.8587], ["O", 0.0278, 0.5716, 0.6813], ["Si", 0.6323, 0.3568, 0.6461], ["H", 0.3851, 0.0075, 0.2072], ["H", 0.7121, 0.0182, 0.2817], ["H", 0.2445, 0.7828, 0.2809], ["H", 0.966, 0.0939, 0.2003], ["H", 0.7139, 0.9482, 0.9225], ["H", 0.0963, 0.546, 0.8898], ["H", 0.6919, 0.6707, 0.8655], ["H", 0.4366, 0.4359, 0.8978]]}, "definitions": "The barrier for holes is the channel's valence edge less the insulator's, and that for electrons is the insulator's conduction edge less the channel's. By our own rule, the glass's valence edge passes over one filled level for every 20 anions, which in oxides usually puts it 0.2 to 0.7 eV under the highest, and with nitrogen can put it further. Its conduction edge passes over up to as many empty levels that are spread over fewer than ten atoms.", "notes_on_the_results": {"caveats": ["The barriers rest on the dipoles of the film's faces, which the potential and the assumed amount of hydrogen set, and the standard errors leave that out. The potential feels no long-range field, and nothing keeps a film unpolarised. So a stack's barriers are for the film's middle, between faces whose own can differ by up to 1 eV in the stacks that count. An insulator that is grown on a sheet may meet it quite differently, and its screening of the sheet's gap isn't included."]}, "run_times": ["r²SCAN and HSE06 on the channel in our DFT code, 2 runs (3 to 12 atoms): 10 to 58 s each on 16 vCPUs (AMD EPYC).", "melt, quench and vibrations of the glass with PET-MAD, 6 runs (114 atoms): 2,363 to 2,524 s each on 4 vCPUs (AMD EPYC).", "r²SCAN relaxation of the glass in our DFT code, 6 runs (114 atoms): 222 to 1,171 s each on 16 vCPUs (AMD EPYC, Intel Xeon).", "levels of the glass in our DFT code, once with HSE06 and twice with dielectric-dependent PBE0, 6 runs (114 atoms): 201 to 452 s each on 16 vCPUs (AMD EPYC).", "melt and quench of the film with PET-MAD, 16 runs (143 atoms): 2,017 to 3,082 s each on 4 vCPUs (AMD EPYC).", "relaxation of the sheet on the film with PET-MAD and D3, 16 runs (179 atoms): 481 to 896 s each on 4 vCPUs (AMD EPYC).", "r²SCAN+rVV10 relaxation of the stack in our DFT code, 16 runs (179 atoms): 82 to 290 s each on 16 vCPUs (AMD EPYC, Intel Xeon)."]}